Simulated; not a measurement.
{"material": "amorphous SiO₂/largely crystalline HfO₂ with an oxide layer of 75% Sc and 25% Sm", "family": "dipole layers between amorphous silica and largely crystalline hafnia", "design": {"dopant": "Sm", "codopant": "Sc", "share": 75}, "added_cations_1e14_per_cm2": {"Sc": 5.44, "Sm": 1.81}, "method": "Learned potentials made this structure. NEP89 quenched the two films, and PET-MAD relaxed them, and then, with every mass set to 25 u, melted the middle of the stack at 5000 K, held it at 3200 K for 4.5 ps, cooled it to 1400 K in 9 ps and then to 100 K, and relaxed it. r²SCAN in our DFT code at 500 eV (PAW, Γ point, dipole correction) then relaxed it for up to 12 steps, towards 0.12 eV/Å. Atoms tagged 0 stayed where the potentials put them, and those tagged 2 moved as one body. The undoped stacks' and crystalline oxides' values were calculated beforehand in our DFT code, with the same PAW files. A threshold shift is the vacuum step of a blank, which is the same stack with a layer of HfO₂, less this stack's. The learned potential is poor for open 4f shells, so it melted Y in place of Sm, and only the DFT relaxation tells the two apart. There Sm is trivalent, with its 4f electrons held in the core, so their levels are left out of the gap.", "check_against_measurements": "This method missed its check: for six elements, differences between mean shifts were 0.32 V off, where 0.25 was allowed and predicting no change gives 0.44. That supports a large change's direction, and not its size. The other quantities are unchecked. Measured with Sc alone, in other stacks: −0.05 V for a whole film of its oxide, with fixed charge taken out (Adachi et al., ECS Transactions 11(4), 157, 2007). No measured shift was compared for Sm.", "limits": "There is no silicon channel, gate metal or fixed charge, and the layer was put at the interface by hand. The potentials have no explicit long-range electrostatics. PET-MAD's energies favour large dipoles more than r²SCAN's do, so it probably exaggerates differences between layers. The slab's free faces can set its gap. The melt's height is fixed by an assumed volume for each oxide, which the added thickness mostly repeats.", "note": "This is one small glass. Its step scatters from glass to glass by 0.6 to 1.2 V, depending on the layer, so only the mean of many is a prediction. A state's shares are as our DFT code divides it among the atoms, and another division would give other shares.", "caution": "Some of these results are doubtful; see the notes after them.", "zero_of_the_shifts": "The blank only adds HfO₂ to HfO₂, which should shift nothing, yet its vacuum step lies 0.26 ± 0.05 V from that of the stack with no layer, for an unknown cause. So the zero of these shifts is unsure by about that much, and those from the blank were mostly more negative than the measured ones. This layer's mean shift is negative from the blank and positive from the stack with no layer, so the calculation doesn't show which way it moves a threshold.", "threshold_shift_of_all_cells_V": {"mean": -0.193, "standard_error": 0.064, "cells": 128, "mean_from_the_stack_with_no_layer": 0.072}, "r2SCAN": {"vacuum_step_hafnia_less_silica_eV": -2.233, "slab_gap_eV": 3.717, "highest_filled_state_shares": {"O": 0.95, "Si": 0.03, "Hf": 0.0, "Sc": 0.0, "Sm": 0.02}, "lowest_empty_state_shares": {"O": 0.39, "Si": 0.0, "Hf": 0.55, "Sc": 0.06, "Sm": 0.0}, "threshold_shift_V": 0.615, "largest_force_left_eV_per_angstrom": 0.086, "dopants": {"Sc": {"effective_coordination_number": 4.74, "oxygen_bond_angstrom": 2.071, "share_of_its_oxygens_on_Si": 0.41, "share_of_its_oxygens_on_Hf": 0.63}, "Sm": {"effective_coordination_number": 4.98, "oxygen_bond_angstrom": 2.3, "share_of_its_oxygens_on_Si": 0.73, "share_of_its_oxygens_on_Hf": 0.36}}, "Si_O_Si_bridges": 40, "oxygens_on_one_Si": 16, "O_O_bonds": 0}, "structure_from_the_learned_potentials": {"cell_angstrom": [10.5, 10.5, 29.0], "elements": "O O O O Si O Si O O O O O Si O O Si Si Si O Si Si O O O Si O Si O O Si O O O Si O O O O O Si Si O O Si O O O O O Si Si O O O O O O Si Si O Si O O O Si Si O O Si O O Si O O Hf Hf O O O O O O O O O Hf Hf O Hf O Hf Hf Hf Hf O O Hf O Hf O O O O O O O O Hf Hf O Hf Hf Hf O O O Hf O O O O O O Hf O Hf O O O O O O Hf Hf O O O Hf O O O O Hf Hf O Sc O Sm Sm Sc O O O Sc Sc O O Sc O O O O O Sc", "tags": "10110000110111101011100100001110110111110001000101110100000011100101001011211212112221121211122221221211121222221122222121121111121221211112221211111111111111111111", "positions_angstrom": [[5.113, 7.791, 10.383], [8.443, 6.073, 7.867], [2.898, 3.633, 11.071], [1.372, 9.353, 9.598], [9.724, 2.888, 8.348], [2.887, 0.908, 8.053], [4.263, 3.494, 7.021], [10.034, 6.24, 5.857], [0.761, 9.138, 12.184], [9.079, 1.022, 12.062], [4.219, 4.968, 6.354], [9.819, 6.602, 10.318], [2.543, 0.033, 9.49], [4.758, 5.319, 10.111], [2.453, 3.546, 14.533], [7.697, 0.242, 5.878], [9.108, 2.366, 11.154], [8.454, 5.959, 6.234], [7.69, 3.024, 11.776], [3.934, 2.839, 14.701], [4.145, 3.815, 10.117], [3.634, 6.554, 8.216], [2.22, 6.694, 6.051], [7.637, 5.066, 10.189], [1.938, 1.7, 6.966], [7.77, 4.581, 5.644], [6.352, 8.117, 6.138], [4.83, 7.526, 5.993], [10.076, 4.999, 15.919], [5.256, 9.406, 10.503], [3.685, 8.545, 16.055], [3.028, 2.708, 6.265], [8.937, 8.913, 9.14], [9.014, 5.607, 9.357], [8.655, 2.882, 7.161], [9.06, 2.011, 9.57], [5.048, 4.031, 14.807], [5.288, 7.024, 17.82], [3.999, 9.884, 9.621], [6.737, 4.292, 11.27], [7.491, 9.409, 8.521], [9.236, 10.458, 5.435], [0.541, 7.594, 7.952], [9.866, 1.204, 13.501], [6.641, 9.567, 5.406], [3.904, 3.24, 8.613], [10.012, 4.357, 8.983], [6.636, 9.883, 9.792], [6.643, 8.289, 7.721], [3.98, 6.734, 9.824], [5.877, 5.293, 14.231], [9.459, 10.402, 14.334], [7.672, 0.173, 7.512], [2.944, 9.954, 13.342], [0.144, 10.117, 7.719], [0.609, 8.67, 5.551], [5.844, 3.1, 6.85], [0.024, 8.908, 8.8], [0.727, 7.261, 6.352], [7.322, 1.73, 5.326], [3.518, 7.105, 15.353], [10.378, 3.249, 11.47], [2.646, 6.849, 10.672], [1.306, 0.767, 5.794], [0.179, 10.134, 6.089], [1.751, 10.374, 12.376], [0.671, 2.4, 7.767], [5.37, 10.173, 11.928], [3.73, 6.478, 6.618], [7.495, 7.1, 5.592], [2.227, 0.71, 10.97], [7.357, 3.101, 6.232], [5.162, 5.383, 19.934], [2.426, 8.651, 19.345], [7.533, 7.1, 23.246], [1.386, 3.578, 19.543], [2.443, 1.825, 19.742], [8.681, 1.851, 23.674], [0.055, 7.085, 18.027], [9.007, 3.602, 21.861], [7.662, 1.75, 19.498], [2.495, 5.513, 19.452], [3.431, 5.347, 23.671], [1.033, 3.598, 21.668], [0.994, 8.85, 23.626], [1.298, 0.077, 19.485], [9.257, 1.956, 18.284], [8.682, 8.849, 23.674], [3.887, 1.83, 18.172], [6.282, 3.603, 21.661], [7.826, 10.497, 15.378], [1.349, 5.197, 15.002], [1.231, 7.086, 19.644], [7.533, 3.6, 23.247], [3.437, 8.854, 23.67], [6.24, 8.852, 23.615], [4.873, 8.853, 22.141], [3.085, 5.903, 16.424], [10.124, 8.851, 22.152], [3.436, 1.851, 23.67], [6.263, 9.104, 15.331], [3.752, 3.6, 21.853], [4.012, 1.797, 15.95], [10.214, 0.065, 18.117], [10.448, 1.822, 20.03], [3.757, 7.101, 21.861], [7.222, 5.474, 15.14], [4.872, 1.852, 22.14], [7.536, 0.099, 23.247], [0.992, 1.852, 23.629], [10.124, 1.852, 22.153], [2.286, 3.599, 23.251], [6.374, 0.09, 19.598], [8.061, 3.761, 17.797], [9.005, 7.104, 21.856], [6.236, 5.351, 23.618], [2.286, 7.1, 23.251], [6.283, 7.099, 21.659], [1.035, 7.103, 21.667], [8.327, 1.544, 16.533], [3.756, 0.103, 21.854], [5.295, 3.613, 17.989], [7.928, 6.929, 17.931], [2.291, 0.1, 23.252], [2.7, 0.176, 17.936], [6.53, 7.044, 19.505], [5.129, 1.846, 19.953], [0.046, 3.498, 18.087], [5.308, 0.146, 17.913], [0.988, 5.355, 23.619], [9.5, 2.596, 14.26], [8.678, 5.353, 23.67], [4.87, 5.35, 22.143], [6.637, 3.631, 19.48], [6.24, 1.853, 23.614], [5.161, 8.844, 19.955], [10.472, 5.313, 20.033], [4.02, 5.182, 18.157], [10.44, 8.827, 20.037], [9.009, 0.1, 21.861], [1.035, 0.1, 21.671], [6.284, 0.1, 21.661], [9.282, 8.659, 18.21], [10.12, 5.354, 22.146], [7.693, 5.334, 19.812], [9.276, 5.324, 18.349], [6.564, 0.977, 14.145], [4.505, 10.346, 14.643], [0.9, 7.034, 11.774], [3.966, 9.05, 18.081], [6.256, 5.083, 12.643], [0.982, 1.216, 13.125], [4.991, 6.646, 14.656], [8.596, 3.733, 15.63], [5.972, 1.499, 12.363], [8.488, 8.845, 16.407], [2.248, 6.941, 14.364], [6.874, 7.436, 16.192], [7.668, 9.012, 19.382], [5.532, 3.18, 10.832], [2.776, 3.549, 17.942], [0.86, 5.136, 13.126], [4.257, 1.99, 13.358], [1.548, 3.285, 12.409]]}, "structure_after_r2SCAN": {"cell_angstrom": [10.5, 10.5, 29.0], "elements": "O O O O Si O Si O O O O O Si O O Si Si Si O Si Si O O O Si O Si O O Si O O O Si O O O O O Si Si O O Si O O O O O Si Si O O O O O O Si Si O Si O O O Si Si O O Si O O Si O O Hf Hf O O O O O O O O O Hf Hf O Hf O Hf Hf Hf Hf O O Hf O Hf O O O O O O O O Hf Hf O Hf Hf Hf O O O Hf O O O O O O Hf O Hf O O O O O O Hf Hf O O O Hf O O O O Hf Hf O Sc O Sm Sm Sc O O O Sc Sc O O Sc O O O O O Sc", "tags": "10110000110111101011100100001110110111110001000101110100000011100101001011211212112221121211122221221211121222221122222121121111121221211112221211111111111111111111", "positions_angstrom": [[5.192, 7.701, 10.265], [8.443, 6.073, 7.867], [3.075, 3.531, 11.12], [1.43, 9.321, 9.532], [9.724, 2.888, 8.348], [2.887, 0.908, 8.053], [4.263, 3.494, 7.021], [10.034, 6.24, 5.857], [0.697, 8.989, 12.007], [9.164, 0.779, 11.896], [4.219, 4.968, 6.354], [9.781, 6.559, 10.336], [2.573, 0.006, 9.451], [4.842, 5.233, 10.069], [2.692, 3.136, 14.429], [7.697, 0.242, 5.878], [9.236, 2.172, 11.069], [8.454, 5.959, 6.234], [7.832, 2.841, 11.681], [4.186, 2.454, 14.509], [4.256, 3.729, 10.103], [3.634, 6.554, 8.216], [2.22, 6.694, 6.051], [7.669, 4.94, 10.094], [1.938, 1.7, 6.966], [7.77, 4.581, 5.644], [6.352, 8.117, 6.138], [4.83, 7.526, 5.993], [10.222, 4.622, 15.773], [5.29, 9.291, 10.471], [3.958, 8.12, 15.839], [3.028, 2.708, 6.265], [8.934, 8.907, 9.141], [9.01, 5.589, 9.333], [8.655, 2.882, 7.161], [9.082, 1.916, 9.488], [5.298, 3.646, 14.682], [5.844, 6.57, 17.487], [4.034, 9.88, 9.664], [6.858, 4.068, 11.141], [7.491, 9.409, 8.521], [9.236, 10.458, 5.435], [0.541, 7.594, 7.952], [9.937, 0.861, 13.347], [6.641, 9.567, 5.406], [3.904, 3.24, 8.613], [10.012, 4.357, 8.983], [6.638, 9.913, 9.792], [6.643, 8.289, 7.721], [4.041, 6.632, 9.796], [6.021, 4.95, 14.06], [9.558, 10.013, 14.095], [7.672, 0.173, 7.512], [2.988, 9.575, 13.073], [0.144, 10.117, 7.719], [0.609, 8.67, 5.551], [5.844, 3.1, 6.85], [0.024, 8.908, 8.8], [0.727, 7.261, 6.352], [7.322, 1.73, 5.326], [3.705, 6.684, 15.181], [10.548, 2.977, 11.367], [2.747, 6.744, 10.698], [1.306, 0.767, 5.794], [0.179, 10.134, 6.089], [1.771, 10.139, 12.233], [0.671, 2.4, 7.767], [5.482, 9.865, 11.976], [3.73, 6.478, 6.618], [7.495, 7.1, 5.592], [2.209, 0.669, 10.936], [7.357, 3.101, 6.232], [5.775, 4.895, 19.578], [3.043, 8.154, 19.025], [8.184, 6.598, 22.881], [1.977, 3.093, 19.176], [3.049, 1.34, 19.404], [9.332, 1.348, 23.309], [0.657, 6.611, 17.628], [9.658, 3.1, 21.496], [8.307, 1.271, 19.228], [3.109, 5.026, 19.15], [4.082, 4.845, 23.307], [1.684, 3.096, 21.303], [1.645, 8.348, 23.262], [1.91, -0.419, 19.124], [9.856, 1.448, 17.94], [9.333, 8.346, 23.309], [4.48, 1.35, 17.851], [6.933, 3.1, 21.297], [7.989, 10.07, 15.213], [1.553, 4.768, 14.939], [1.831, 6.599, 19.265], [8.184, 3.098, 22.883], [4.088, 8.352, 23.306], [6.892, 8.35, 23.25], [5.524, 8.35, 21.776], [3.416, 5.479, 16.271], [10.776, 8.349, 21.787], [4.087, 1.349, 23.305], [6.561, 8.592, 15.075], [4.403, 3.098, 21.488], [4.362, 1.351, 15.686], [10.83, -0.424, 17.739], [11.066, 1.325, 19.668], [4.408, 6.599, 21.496], [7.398, 5.119, 14.936], [5.523, 1.35, 21.776], [8.187, -0.403, 22.882], [1.643, 1.35, 23.264], [10.775, 1.349, 21.788], [2.937, 3.097, 22.886], [7.024, -0.378, 19.233], [8.613, 3.263, 17.527], [9.656, 6.602, 21.491], [6.887, 4.849, 23.253], [2.937, 6.598, 22.887], [6.934, 6.597, 21.295], [1.686, 6.601, 21.302], [8.631, 0.981, 16.432], [4.407, -0.399, 21.489], [5.894, 3.134, 17.641], [8.512, 6.449, 17.605], [2.942, -0.402, 22.888], [3.32, -0.318, 17.632], [7.144, 6.558, 19.166], [5.756, 1.351, 19.608], [0.653, 2.994, 17.695], [5.949, -0.325, 17.541], [1.64, 4.853, 23.254], [9.554, 2.235, 14.116], [9.33, 4.851, 23.306], [5.521, 4.848, 21.778], [7.236, 3.136, 19.146], [6.891, 1.351, 23.25], [5.798, 8.368, 19.602], [11.087, 4.825, 19.658], [4.602, 4.706, 17.832], [11.044, 8.32, 19.664], [9.66, -0.402, 21.497], [1.686, -0.403, 21.307], [6.935, -0.402, 21.296], [9.872, 8.188, 17.812], [10.771, 4.852, 21.782], [8.295, 4.85, 19.487], [9.852, 4.855, 17.98], [6.815, 0.669, 13.976], [4.722, 9.877, 14.294], [0.952, 6.795, 11.825], [4.58, 8.563, 17.769], [6.368, 4.831, 12.492], [1.065, 0.923, 13.102], [5.078, 6.248, 14.352], [8.71, 3.369, 15.455], [6.242, 1.212, 12.206], [8.878, 8.43, 16.12], [2.342, 6.56, 14.316], [7.345, 7.009, 15.937], [8.3, 8.537, 19.04], [5.661, 3.005, 10.673], [3.38, 3.076, 17.637], [1.005, 4.7, 13.122], [4.49, 1.686, 13.12], [1.722, 2.897, 12.322]]}, "notes_on_the_results": {"known_limit": "Where our DFT code holds a lanthanide's 4f shell in the core, it uses pslibrary's PAW files with an added f projector. That projector was set by agreement with VASP, so a repeat in VASP isn't wholly independent. "}, "run_times": ["melt and quench of 2 cells with the learned potential PET-MAD, 64 runs (164 atoms): 2,531 to 5,647 s each on 4 vCPUs (AMD EPYC, Intel Xeon).", "r²SCAN relaxation in our DFT code, 128 runs (164 atoms): 131 to 772 s each on 16 vCPUs (AMD EPYC, Intel Xeon).", "HSE06 single point in our DFT code, 4 runs (164 atoms): 539 to 1,003 s each on 16 vCPUs (AMD EPYC, Intel Xeon)."]}